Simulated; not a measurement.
{"formula": "KLaFe(CN)6", "space_group": "P-31c", "property": "Mössbauer parameters", "of": {"nucleus": "57Fe"}, "method": {"name": "r²SCAN", "program": "dft", "known_error": "In our tests its isomer shifts missed 37 measured ones by 0.07 mm/s on average, and its splittings were typically a quarter off, but far more in FeSi, FeP and FeSe and where d orbitals are nearly degenerate."}, "notes": ["The parameters are for atoms at rest. Velocities are for the γ ray of 14.41 keV. The splitting has the sign of eQVzz, for the excited level's tabulated quadrupole moment Q of +160 mb (Stone, IAEA, INDC(NDS)-0833, 2021).", "The isomer shift is against α-iron, at room temperature, from the density at the nucleus by a straight line that is fitted to the measured shifts of 37 sites.", "The remaining notes are on the crystal's structure and ground state.", "The gap in r²SCAN is typically 20 to 30% too narrow, by our tests."], "structure": {"cell": {"a": 7.164, "c": 12.322}, "sites": [["K", "2c", "1/3", "2/3", 0.25], ["La", "2d", "2/3", "1/3", 0.25], ["Fe", "2b", 0, 0, 0], ["C", "12i", 0.0225, 0.2246, 0.5871], ["N", "12i", 0.038, 0.3666, 0.6411]], "relaxed_in": "r²SCAN", "starting_structure": "a measured one from the Crystallography Open Database"}, "values": {"sites": {"Fe": {"isomer_shift_mm_per_s": -0.23, "quadrupole_splitting_mm_per_s": -0.05, "Vzz_1e21_V_per_m2": -0.32, "asymmetry": 0, "Vzz_axis": "along c"}}}, "ground_state": {"method": "r²SCAN", "program": "dft", "energy_above_hull_meV_per_atom": 131, "magnetic_order": "none"}, "notes_on_the_results": {"notes": ["By Löwdin's projections, Fe's d orbitals hold 6.81 electrons, and dxy + dx²−y² − (dxz + dyz)/2 − dz² is −0.02, with z along the axis of Vzz. These counts move charge from anions to cations, so they compare only between sites with like neighbours, and to about 0.03 electron. A positive imbalance makes Vzz more positive, but uneven p orbitals, which aren't counted, often outweigh it."]}, "run_times": {"this_property": ["r²SCAN single point with electric field gradients (30 atoms, 75 k-points): 8 s on 16 vCPUs (AMD EPYC).", "r²SCAN single point (30 atoms, 75 k-points): 13 s on 16 vCPUs (AMD EPYC).", "Together these used 5.6 vCPU-minutes."]}}